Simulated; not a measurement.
{"formula": "C18H13ClN2O2", "space_group": "P-1", "property": "relaxed structure and formation energy", "method": {"name": "r²SCAN+rVV10", "program": "dft", "known_error": "On molecular and organic crystals with hydrogen in our tests, none with a Hubbard U, it put 14 formation energies 0.1 eV per atom below their measured enthalpies, and made volumes 5% too small, on average. Its competing phases and elements may have used any of our builds. Put on one zero, their energies agreed within 0.13 meV per atom in nine of ten, but about one magnetic run in fifty ended in another state."}, "notes": ["The hull is built from a list of measured and predicted phases of these elements, in the same method. Most of those were relaxed by a learned potential and then loosely by DFT, which in a few left the potential's cell as it was.", "The formation energy leaves out zero-point energy, which matters with so much hydrogen, and in our tests those of compounds rich in N–H bonds lay 0.06 to 0.19 eV per atom below their measured enthalpies.", "The cohesive energy is relative to free atoms, and not to free molecules.", "An organic compound can lie far above the hull and still keep, since its bonds change only over high barriers.", "The groups are judged by their atoms' distances, and leave out bonds to metals.", "A label such as C1 counts that element's sites, in the structure's order.", "The formation energy is relative to graphite, H₂ molecules, O₂ molecules, N₂ molecules and Cl₂ molecules.", "Our list of phases has no other structure of this formula, so none was compared."], "caution": "Some of these results are doubtful; see the notes after them.", "structure": {"cell": {"a": 8.578, "b": 9.059, "c": 9.286, "alpha": 80.34, "beta": 89.93, "gamma": 76.97}, "sites": [["C", "2i", 0.0202, 0.2317, 0.3468], ["C", "2i", 0.0431, 0.4845, 0.7222], ["C", "2i", 0.048, 0.3659, 0.2652], ["C", "2i", 0.1024, 0.6461, 0.0867], ["C", "2i", 0.1236, 0.227, 0.7706], ["C", "2i", 0.1133, 0.0889, 0.3276], ["C", "2i", 0.1487, 0.0708, 0.8237], ["C", "2i", 0.1695, 0.3595, 0.1611], ["C", "2i", 0.1972, 0.4938, 0.0729], ["C", "2i", 0.2139, 0.2851, 0.6582], ["C", "2i", 0.233, 0.0795, 0.2282], ["C", "2i", 0.264, 0.2136, 0.1433], ["C", "2i", 0.269, 0.9754, 0.7601], ["C", "2i", 0.3139, 0.4829, 0.9693], ["C", "2i", 0.3347, 0.1901, 0.595], ["C", "2i", 0.3603, 0.0337, 0.6489], ["C", "2i", 0.3844, 0.2081, 0.0396], ["C", "2i", 0.4084, 0.3395, 0.9531], ["H", "2i", 0.0739, 0.762, 0.5745], ["H", "2i", 0.0795, 0.0251, 0.9095], ["H", "2i", 0.0917, 0.9839, 0.3904], ["H", "2i", 0.2019, 0.5191, 0.5512], ["H", "2i", 0.2931, 0.8524, 0.7976], ["H", "2i", 0.3036, 0.9674, 0.2146], ["H", "2i", 0.3323, 0.5857, 0.8996], ["H", "2i", 0.4032, 0.2367, 0.5078], ["H", "2i", 0.4064, 0.6553, 0.5945], ["H", "2i", 0.4529, 0.9528, 0.6048], ["H", "2i", 0.4581, 0.0969, 0.0287], ["H", "2i", 0.4486, 0.454, 0.3235], ["H", "2i", 0.4998, 0.3329, 0.872], ["O", "2i", 0.1175, 0.7674, 0.017], ["O", "2i", 0.4711, 0.6391, 0.6845], ["N", "2i", 0.0191, 0.355, 0.8094], ["N", "2i", 0.1593, 0.4437, 0.6313], ["Cl", "2i", 0.2815, 0.6609, 0.3881]], "relaxed_in": "r²SCAN+rVV10", "before_relaxation": {"source": "a measured one from the Crystallography Open Database", "space_group": "P-1", "cell": {"a": 8.9, "b": 8.944, "c": 9.448, "alpha": 81.5, "beta": 88.76, "gamma": 77.61}, "sites": [["C", "2i", 0.0314, 0.2316, 0.3436], ["C", "2i", 0.0361, 0.486, 0.7234], ["C", "2i", 0.0551, 0.3648, 0.2634], ["C", "2i", 0.1035, 0.6455, 0.0888], ["C", "2i", 0.1196, 0.2286, 0.7705], ["C", "2i", 0.1232, 0.0895, 0.3245], ["C", "2i", 0.1473, 0.0732, 0.8223], ["C", "2i", 0.1714, 0.3589, 0.1603], ["C", "2i", 0.1967, 0.4934, 0.0731], ["C", "2i", 0.2061, 0.2873, 0.6621], ["C", "2i", 0.2356, 0.0807, 0.2269], ["C", "2i", 0.2643, 0.2142, 0.1415], ["C", "2i", 0.2649, 0.9811, 0.76], ["C", "2i", 0.3092, 0.4827, 0.9716], ["C", "2i", 0.325, 0.1946, 0.6005], ["C", "2i", 0.3523, 0.0399, 0.653], ["C", "2i", 0.3794, 0.2111, 0.0386], ["C", "2i", 0.4013, 0.3414, 0.9543], ["H", "2i", 0.0465, 0.7638, 0.5888], ["H", "2i", 0.0893, 0.033, 0.8956], ["H", "2i", 0.1067, 0.9996, 0.3799], ["H", "2i", 0.1834, 0.5087, 0.5719], ["H", "2i", 0.2866, 0.8751, 0.7911], ["H", "2i", 0.2955, 0.9844, 0.2155], ["H", "2i", 0.3238, 0.5719, 0.9136], ["H", "2i", 0.3835, 0.2345, 0.5276], ["H", "2i", 0.4213, 0.6295, 0.6035], ["H", "2i", 0.4322, 0.9727, 0.615], ["H", "2i", 0.4432, 0.1167, 0.0273], ["H", "2i", 0.447, 0.4313, 0.3164], ["H", "2i", 0.4777, 0.3354, 0.8854], ["O", "2i", 0.1171, 0.7662, 0.0222], ["O", "2i", 0.4679, 0.6341, 0.6799], ["N", "2i", 0.0148, 0.3561, 0.8086], ["N", "2i", 0.1494, 0.4458, 0.636], ["Cl", "2i", 0.2695, 0.6555, 0.3969]]}}, "values": {"formation_energy_eV_per_atom": -0.176, "energy_above_hull_meV_per_atom": 179, "cohesive_energy_eV_per_atom": 5.34, "band_gap_eV": 1.94, "gap_is_direct": false, "least_direct_gap_eV": 2.02, "density_g_per_cm3": 1.56, "volume_Å3_per_atom": 9.62, "magnetic_order": "none", "covalent_groups_of_non_metals_per_formula_unit": {"C18H11N2O": 1, "H2O": 1}, "dimensions_of_bonding": 0, "is_polar": false, "nearest_neighbours_Å": {"H–O": 0.97, "H–N": 1.05, "C–H": 1.08, "C–O": 1.21, "C–N": 1.33, "C–C": 1.38, "H–Cl": 2.04}, "neighbours": {"C1, C6, C7, C11, C13, C14, C15, C16, C17 and C18": "1 H at 1.08 to 1.09 Å and 2 C at 1.38 to 1.41 Å (C–C–C 116 to 122°)", "C2": "2 N at 1.33 and 1.37 Å and 1 C at 1.43 Å", "C3, C8, C9 and C12": "3 C at 1.39 to 1.46 Å", "C4": "1 O at 1.21 Å, 1 N at 1.42 Å and 1 C at 1.46 Å", "C5 and C10": "2 C at 1.39 to 1.40 Å and 1 N at 1.39 to 1.40 Å", "H1, H2, H3, H5, H6, H7, H8, H10, H11 and H13": "1 C at 1.08 to 1.09 Å", "H4": "1 N at 1.05 Å, facing 1 Cl at 2.04 Å (N–H···Cl 177°)", "H9": "1 O at 0.98 Å, facing 1 Cl at 2.18 Å (O–H···Cl 172°)", "H12": "1 O at 0.97 Å, facing 1 Cl at 2.26 Å (O–H···Cl 169°)", "O1": "1 C at 1.21 Å", "O2": "2 H at 0.97 and 0.98 Å (102° apart)", "N1": "3 C (1 at 1.37, 1 at 1.40 and 1 at 1.42 Å)", "N2": "1 H at 1.05 Å and 2 C at 1.33 and 1.39 Å (C–N–C 109°)", "Cl": "1 H at 2.04 Å"}, "lowest_mixture_of_other_formulas": [{"formula": "C", "share_of_atoms": 0.486}, {"formula": "NH3·H2O", "space_group": "Pbca", "share_of_atoms": 0.194, "formation_energy_eV_per_atom": -0.675}, {"formula": "NH4Cl", "space_group": "P-43m", "share_of_atoms": 0.167, "formation_energy_eV_per_atom": -0.706, "structure_is_from": "the Materials Project"}, {"formula": "H2O", "space_group": "R-3", "share_of_atoms": 0.083, "formation_energy_eV_per_atom": -1.067, "structure_is_from": "the Materials Project"}, {"formula": "CH4", "space_group": "I-43m", "share_of_atoms": 0.069, "formation_energy_eV_per_atom": -0.258, "structure_is_from": "the Materials Project"}], "energy_above_that_mixture_meV_per_atom": 179}, "measured": ["Measured at 295 K: a = 8.900 Å, b = 8.944 Å, c = 9.448 Å, α = 81.50°, β = 88.76° and γ = 77.61° (Acta Crystallographica E, 2008; COD 2217194). The relaxed volume is 4.7% smaller. In the measured cell, the relaxed fractional coordinates put every atom but H within 0.15 Å of its measured place, and every H within 0.28 Å. A measured place of H is often rough, above all where it was found with X-rays, which hardly see H and put it too near the atom that it is bonded to."], "notes_on_the_results": {"notes": ["DFT reaches this structure both by itself and after a learned potential has taken the relaxation's first steps. No distortion of lower symmetry was looked for, except any that an order of spins or orbitals brings, so the crystal may be unstable against one.", "The strongest bonds, judged by their lengths, form separate C₁₈H₁₁ON₂ and H₂O groups and single Cl atoms, and the shortest contact between those is H–H at 1.91 Å. That joins two of one kind of part, and not parts of different kinds. Between atoms other than H it is N–Cl at 3.08 Å.", "No moments survive from a start with parallel spins.", "The band gap is indirect, from a point near k = (−0.36, 0.21, 0.05) to the zone-boundary point k = (0, 0.5, 0.5). The least direct gap lies at a point near k = (−0.16, 0.45, 0.17). Here k is in the reciprocal axes of the conventional cell.", "In our tests on crystals of molecules, so narrow a gap in r²SCAN+rVV10 was typically 25 to 40% narrower than HSE06's, which may itself be too narrow."]}, "run_times": {"relaxation_and_ground_state": ["The learned potential PET-MAD, first guess at the structure, which DFT may not use (72 atoms): 57 s on 4 vCPUs (AMD EPYC).", "r²SCAN+rVV10 single point, 2 runs (72 atoms, 18 k-points, spin-polarised): 22 to 39 s each on 16 vCPUs.", "r²SCAN+rVV10 relaxation, 4 runs (72 atoms): from 14 s (18 k-points, 2 steps) to 55 s (18 k-points, 14 steps) on 16 vCPUs (AMD EPYC), summing to 2.1 min.", "r²SCAN+rVV10 single point with band energies, 3 runs (72 atoms, 18 k-points): from 21 s (bands at 89 k-points) to 48 s (bands at 96 k-points) on 16 vCPUs, summing to 92 s.", "Together these used 78 vCPU-minutes."]}}